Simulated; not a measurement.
{"formula": "Ti6CrBi2", "space_group": "P-62m", "property": "magnetic ground state among collinear orders", "method": {"name": "r²SCAN", "program": "dft", "known_error": "On metals of V to Ni other than oxides and halides in our tests, it told rightly whether a magnet has a net moment or is an antiferromagnet in 82 of 96, made strong magnets' net moments 14% too large on average, and gave moments to 13 of 22 that have no magnetic order. Its competing phases and elements may have used any of our builds. Put on one zero, their energies agreed within 0.13 meV per atom in nine of ten, but about one magnetic run in fifty ended in another state."}, "notes": ["The moments are spins alone, and a site's is that within a sphere whose radius is about 0.4 of its atom's shortest bond.", "A label such as Ti1 counts that element's sites, in the structure's order.", "The values with spin–orbit coupling rest on a further run, with no atom moved and the spins started along c. All the others leave it out.", "r²SCAN puts the magnetic metals Cr, Fe and Co too low in energy beside many of their compounds, so one that has been made can seem unstable, most of all where that element is among its competing phases.", "Plain r²SCAN's moments in the antiferromagnetic metals that we tested were about right where the measured ones are large, but 1 to 2 μB too high where those are about 2 μB or less. Plain r²SCAN also gives moments, small or large, to many metals that have no magnetic order."], "caution": "Some of these results are doubtful; see the notes after them.", "values": {"magnetic_order": "antiferromagnetic", "kind_of_order_is_decided_in_this_method": true, "net_moment_μB_per_formula_unit": 0.0, "site_moments_μB": {"Ti1": [0.76, -0.76, 0.46, -0.46], "Cr": [1.83, -1.83]}, "with_spin_orbit": {"sizes_of_spin_moments_μB": {"Ti": {"from": 0.0, "to": 0.77}, "Cr": 1.83}}, "without_it_on_the_same_k_points": {"sizes_of_spin_moments_μB": {"Ti": {"from": 0.0, "to": 0.76}, "Cr": 1.83}}, "list_of_orders": [{"order": "the ground state's order (spins opposed in all of the Cr–Ti1 pairs at 2.76 Å, all of the Ti1–Ti1 pairs at 3.48 Å and 2/3 at 4.12 Å)", "energy_meV_per_magnetic_atom": -69}, {"order": "spins opposed in all of the Cr–Ti1 pairs at 2.76 Å, none of the Ti1–Ti1 pairs at 3.48 Å and 2/3 at 4.12 Å (0.3 μB on Ti)", "energy_meV_per_magnetic_atom": -26}, {"order": "spins opposed in all of the Cr–Ti1 pairs at 2.76 Å, all of the Ti1–Ti1 pairs at 3.48 Å and none at 4.12 Å (0.5 μB on Ti)", "energy_meV_per_magnetic_atom": -10.8}, {"order": "parallel spins (0.2 μB on Ti)", "energy_meV_per_magnetic_atom": 0}]}, "structure": {"cell": {"a": 7.493, "c": 3.481}, "sites": [["Ti", "3f", 0.3684, 0, 0], ["Ti", "3g", 0.7605, 0, 0.5], ["Cr", "1a", 0, 0, 0], ["Bi", "2d", "1/3", "2/3", 0.5]], "relaxed_in": "r²SCAN", "starting_structure": "a calculated one from the Open Quantum Materials Database"}, "ground_state": {"method": "r²SCAN", "program": "dft", "energy_above_hull_meV_per_atom": 77}, "notes_on_the_results": {"notes": ["By their coarse meshes of k-points, the list's energies can be several meV off.", "Spins are opposed in all of the Cr–Cr pairs at 3.48 Å. The spins form alternating (101) layers, 3.1 Å apart.", "This is the lowest state found from 18 collinear starts. The list's distances and energies, per Cr, are from rougher runs with fewer k-points, on one structure close to the final one. With the two compared states relaxed and with the full k-points, this state lies 56 meV per Cr below parallel spins.", "By our own fit to the orders' energies, the couplings compete. So a non-collinear order, which this search leaves out, may be lower.", "In its magnetic order, a distortion strains the crystal by up to 0.4% and shifts atoms by up to 0.03 Å, which is averaged out in the structure that is given."]}}